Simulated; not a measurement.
{"material": "amorphous AlN", "defect": "Fe in place of Al", "method": "These results are calculated by density functional theory, in the hybrid HSE06 unless a key names another functional. The film is modelled by 6 periodic cells, with no surface, which were chosen from 12 for a low energy and a wide gap. First the learned potential PET-MAD-S 1.6 quenched them from the melt at about 100 K/ps, with springs to keep hot anions from pairing. r²SCAN then aged each by keeping whichever of over 100 local disturbances lowered it, and r²SCAN+rVV10 relaxed it to zero stress. Plain r²SCAN then relaxed its atoms once more. Each site is a random Al atom of a cell. The film only relaxes about the defect, and isn't melted or annealed with it, so an impurity that was there during growth may be bonded otherwise. Our plane-wave PAW DFT code relaxed each charge at fixed volume and spin, first in r²SCAN (500 eV) from distorted starts and from the neighbouring charges' structures, and then in HSE06 (450 eV) from the best of those, at the k-point (¼, ¼, ¼), with Γ too for the band edges. Spin–orbit coupling and zero-point motion are left out. Charged cells have Kumagai and Oba's correction, and vertical levels that of Gake et al., both in our own code, with the film's dielectric constants from perturbation theory in r²SCAN, at Γ in one to three of its cells.", "known_error": "In our tests, mostly on vacancies, H and main-group guests in oxides and nitrides, a site's thermodynamic level in HSE06 moved by 0.05 eV in VASP at the same structures (root mean square), by 0.2 in a cell four times as large, and by 0.2 with 60% more starts, which moved a mean of six sites by 0.1. Most hardly moved, and a few by 1 eV or more. Those starts moved HSE06's vertical levels by 0.4 eV, and formation energies in both HSE06 and r²SCAN by 0.2, apart from two sites in Si₃N₄. Where we compared them, HSE06's gaps of such cells lay from about 1.5 eV under measured ones (SiO₂ and AlN) to about 1 over (Nb₂O₅), so whether a level near an edge is in a real film's gap isn't settled.", "check_against_measurements": "We found no measured level of an identified defect in an amorphous nitride. In HSE06, eleven vertical levels in amorphous oxides were 0.9 eV from measured absorption, photoemission and detrapping energies (root mean square), which misses our bar of 0.6, though an absorption also has the attraction that these leave out. The error in a change was 1.2 eV, against 2.1 for predicting none. HSE06's thermodynamic levels in two silicate glasses failed against redox potentials in melts: under 80% of pairs were in order, and changes were worse than predicting none. A melt compensates each charge and these cells don't, and the errors follow the defect's charge, by about 1 eV for each unit.", "definitions": "A level is the Fermi level at which two relaxed charges are equal in energy, whatever barrier lies between them. A vertical level keeps the atoms of its first charge, and has no attraction between electron and hole. Each method's edges are its own highest filled and lowest empty levels of the same cell with nothing added. They can be tail states, and they and the film's own traps can lie on the miscoordinated atoms that a fast quench leaves. U is the level at which a charge gains an electron less that at which it loses one. It is given only at sites where every carrier is on or beside the defect, and the spin on the Fe changes in both steps with no bond between anions made or broken, so its mean needn't be the difference of the mean levels. A carrier counts as spread if under about half of it lies in a sphere of 15 atoms' volume. So small a cell can't hold a shallow, hydrogen-like state. A state with no unpaired electron is spin-restricted. Each method has its own state of each charge, which is the lowest that it found, except that one with a spread carrier has to be 0.7 eV lower to count, and one with a carrier trapped elsewhere 0.5 eV. Charges that weren't tried can be lower, as the film itself can trap further carriers. A bond is any contact within 0.45 Å of the covalent radii's sum that no third atom bridges at over 80°. Formation energies have the Fermi level at the method's own valence edge, and exchange atoms with bcc Fe and fcc Al. They leave out what the glass itself gained, where undoing the defect shows a gain. If the Fe held all the change, its formal valence would be the charge plus 3. An atom's spin or share is that in its Voronoi cell.", "charges_tried": ["+1", "0", "−1", "−2"], "site": "3 of 6", "place_angstrom": [5.06, 4.71, 4.13], "bonds_of_the_Al_that_was_there_in_r2scan": "N at 1.88, N at 1.96, N at 1.98, N at 2.00 Å", "the_host_cells_atoms_by_number_of_bonds_in_r2scan": {"Al": {"4": 52, "5": 2}, "N": {"3": 3, "4": 48, "5": 3}}, "structure_before_relaxing_made_from_the_r2scan_host": {"lattice_angstrom": [[10.705, 0.008, -0.05], [0.007, 10.596, -0.036], [-0.052, -0.034, 10.426]], "positions_angstrom": {"Al1": [0.18, 5.6, 6.19], "Al2": [9.74, 8.95, 0.03], "Al3": [0.81, 7.41, 4.49], "Al4": [8.64, 6.79, 5.51], "Al5": [7.85, 10.58, 8.71], "Al6": [9.98, 5.23, 3.28], "Al7": [3.62, 3.82, 0.92], "Al8": [7.0, 4.4, 2.62], "Al9": [1.84, 9.58, 0.05], "Al10": [10.07, 8.92, 7.12], "Al11": [5.59, 8.86, 8.34], "Al12": [6.46, 2.64, 7.84], "Al13": [5.96, 7.33, 3.9], "Al14": [3.19, 8.7, 2.7], "Al15": [0.47, 6.68, 9.17], "Al16": [4.3, 9.15, 5.43], "Al17": [2.91, 1.41, 4.51], "Al18": [7.41, 5.04, 7.98], "Al19": [2.12, 4.31, 3.84], "Al20": [-0.01, 2.29, 3.28], "Al21": [10.33, 1.39, 9.77], "Al22": [5.8, 7.03, 6.64], "Al23": [6.03, 1.78, 0.34], "Al24": [1.86, 9.56, 5.66], "Al25": [9.73, 3.55, 8.34], "Al26": [4.44, 5.4, 8.62], "Al27": [6.27, 4.8, 10.29], "Al28": [8.94, 8.24, 2.96], "Al29": [2.64, 1.92, 9.81], "Al30": [7.32, 9.58, 5.58], "Al31": [3.19, 8.3, 8.06], "Al32": [1.85, 4.06, 8.41], "Al33": [8.57, 0.94, 3.85], "Al34": [0.53, 4.23, 0.77], "Al35": [9.81, 0.95, 6.47], "Al36": [3.13, 6.24, 6.01], "Al37": [1.28, 0.94, 7.89], "Al38": [5.68, 10.45, 3.06], "Al39": [5.76, 1.91, 4.73], "Al40": [8.4, 3.54, 5.39], "Al41": [3.64, 7.24, 0.07], "Al42": [3.62, 3.23, 6.63], "Al43": [4.62, 9.96, 0.2], "Al44": [8.93, 6.2, 0.75], "Al45": [4.25, 5.97, 2.02], "Al46": [0.58, 10.03, 2.76], "Al47": [4.13, 0.78, 7.37], "Al48": [8.62, 3.26, 1.11], "Al49": [0.91, 7.22, 1.64], "Al50": [3.23, 1.11, 2.06], "Al51": [6.83, 8.67, 0.51], "Al52": [8.11, 7.39, 8.66], "Al53": [8.48, 0.32, 1.46], "N54": [9.85, 3.17, 10.23], "N55": [0.58, 10.27, 6.71], "N56": [6.72, 3.4, 0.99], "N57": [0.59, 3.99, 2.74], "N58": [9.0, 1.91, 2.27], "N59": [4.45, 5.41, 0.15], "N60": [7.79, 5.81, 9.69], "N61": [6.46, 10.6, 1.27], "N62": [7.19, 8.9, 9.14], "N63": [4.9, 6.19, 5.27], "N64": [6.61, 1.32, 9.07], "N65": [4.46, 1.24, 3.45], "N66": [10.4, 7.02, 3.04], "N67": [0.54, 9.0, 1.15], "N68": [2.75, 3.11, 5.08], "N69": [5.2, 2.13, 6.54], "N70": [2.11, 7.81, 9.44], "N71": [4.82, 8.82, 3.64], "N72": [5.82, 8.92, 6.45], "N73": [8.43, 8.01, 1.15], "N74": [1.66, 8.97, 3.89], "N75": [5.11, 8.23, 0.43], "N76": [7.69, 7.96, 4.39], "N77": [6.9, 0.4, 4.43], "N78": [9.37, 5.09, 5.05], "N79": [5.91, 5.89, 2.78], "N80": [3.18, 10.01, 1.32], "N81": [4.1, 2.0, 0.57], "N82": [2.02, 3.67, 10.25], "N83": [10.42, 1.91, 7.93], "N84": [4.74, 7.16, 8.19], "N85": [9.12, 0.07, 10.19], "N86": [3.3, 0.11, 5.81], "N87": [2.81, 7.11, 1.82], "N88": [0.28, 5.02, 7.99], "N89": [6.64, 3.56, 4.31], "N90": [1.51, 1.14, 3.07], "N91": [8.14, 3.51, 7.27], "N92": [2.87, 8.1, 6.28], "N93": [10.35, 7.49, 5.97], "N94": [7.57, 6.6, 7.03], "N95": [9.39, 10.05, 2.99], "N96": [3.17, 4.89, 7.42], "N97": [8.66, 4.9, 2.04], "N98": [3.66, 4.38, 2.74], "N99": [1.35, 0.59, 9.76], "N100": [5.85, 4.27, 8.54], "N101": [9.58, 2.03, 4.94], "N102": [4.12, 9.98, 8.68], "N103": [2.76, 2.12, 7.95], "N104": [9.89, 8.01, 8.79], "N105": [0.11, 6.04, 0.43], "N106": [8.57, 10.18, 6.89], "N107": [1.65, 5.79, 4.98], "Fe108": [5.06, 4.71, 4.13]}}, "gap_in_hse06_ev": 3.42, "gap_in_r2scan_ev": 2.65, "levels": [{"charges": "+1/0", "above_valence_edge_in_hse06_ev": 0.13, "below_conduction_edge_in_hse06_ev": 3.29, "above_valence_edge_in_r2scan_ev": -0.07}, {"charges": "0/−1", "above_valence_edge_in_hse06_ev": 1.42, "below_conduction_edge_in_hse06_ev": 2.01, "above_valence_edge_in_r2scan_ev": 1.09}, {"charges": "−1/−2", "above_valence_edge_in_hse06_ev": 3.12, "below_conduction_edge_in_hse06_ev": 0.31, "above_valence_edge_in_r2scan_ev": 2.27}], "vertical_levels": [{"from_charge": "+1", "to_charge": "0", "above_valence_edge_in_hse06_ev": 0.87, "below_conduction_edge_in_hse06_ev": 2.56}, {"from_charge": "0", "to_charge": "−1", "above_valence_edge_in_hse06_ev": 2.19, "below_conduction_edge_in_hse06_ev": 1.24}, {"from_charge": "−1", "to_charge": "0", "above_valence_edge_in_hse06_ev": 0.67, "below_conduction_edge_in_hse06_ev": 2.75}, {"from_charge": "−1", "to_charge": "−2", "above_valence_edge_in_hse06_ev": 4.34, "below_conduction_edge_in_hse06_ev": -0.92, "notes_on_hse06": ["Here it lies within the conduction band."]}, {"from_charge": "−2", "to_charge": "−1", "above_valence_edge_in_hse06_ev": 1.95, "below_conduction_edge_in_hse06_ev": 1.48}], "u_by_charge_in_hse06_ev": {"0": 1.28, "−1": 1.7}, "states_in_hse06": [{"charge": "+1", "unpaired_electrons": 4, "carriers": "on or beside the defect", "lowest_of_the_charges_tried_at_fermi_levels": "below 0.13 eV", "formation_energy_in_r2scan_ev": 2.79, "correction_included_in_hse06_ev": 0.29, "bonds_of_the_added_Fe": "N at 1.98, N at 2.03, N at 2.04, N at 2.10, N at 2.16 Å", "atoms_with_most_spin": [{"atom": "Fe108", "spin": 3.77}, {"atom": "N89", "spin": 0.17, "from_the_added_atom_angstrom": 2.1, "bonds": "Al at 1.88, Al at 1.90, Al at 2.05, Fe at 2.10 Å"}, {"atom": "N79", "spin": -0.16, "from_the_added_atom_angstrom": 2.0, "bonds": "Al at 1.83, Al at 1.87, Al at 1.88, Fe at 2.03 Å"}, {"atom": "N63", "spin": 0.13, "from_the_added_atom_angstrom": 2.0, "bonds": "Al at 1.86, Al at 1.92, Fe at 1.98, Al at 2.01 Å"}], "other_minima": [{"uncorrected_energy_over_this_in_hse06_ev": -0.43, "unpaired_electrons": 6, "carriers": "some trapped elsewhere in the film"}, {"uncorrected_energy_over_this_in_hse06_ev": -0.07, "unpaired_electrons": 2, "carriers": "some trapped elsewhere in the film"}], "unpaired_electrons_tried_in_either_method": [0, 2, 4, 6], "starts": {"HSE06": 3, "r²SCAN": 21}, "largest_force_ev_per_angstrom": 0.02, "relaxed_positions_of_atoms_that_moved_over_0.15_angstrom": {"Al42": [3.77, 3.28, 6.71], "N68": [3.23, 3.33, 4.95], "N79": [5.8, 5.78, 2.88], "N98": [3.55, 4.38, 2.62], "Fe108": [4.85, 4.54, 4.18]}}, {"charge": "0", "unpaired_electrons": 5, "carriers": "on or beside the defect", "lowest_of_the_charges_tried_at_fermi_levels": "above 0.13 eV and below 1.42 eV", "formation_energy_in_r2scan_ev": 2.72, "bonds_of_the_added_Fe": "N at 1.98, N at 2.05, N at 2.14, N at 2.20, N at 2.45 Å", "atoms_with_most_spin": [{"atom": "Fe108", "spin": 4.07}, {"atom": "N79", "spin": 0.19, "from_the_added_atom_angstrom": 2.2, "bonds": "Al at 1.81, Al at 1.82, Al at 1.85, Fe at 2.20 Å"}, {"atom": "N63", "spin": 0.17, "from_the_added_atom_angstrom": 2.0, "bonds": "Al at 1.85, Al at 1.92, Fe at 1.98, Al at 2.02 Å"}, {"atom": "N89", "spin": 0.17, "from_the_added_atom_angstrom": 2.0, "bonds": "Al at 1.91, Al at 1.92, Al at 2.03, Fe at 2.05 Å"}], "other_minima": [{"uncorrected_energy_over_this_in_hse06_ev": 0.34, "unpaired_electrons": 3}], "unpaired_electrons_tried_in_either_method": [1, 3, 5], "starts": {"HSE06": 2, "r²SCAN": 15}, "largest_force_ev_per_angstrom": 0.014, "relaxed_positions_of_atoms_that_moved_over_0.15_angstrom": {"N68": [3.01, 3.22, 5.0], "N75": [5.11, 8.3, 0.29], "N98": [3.54, 4.33, 2.61], "Fe108": [4.92, 4.54, 4.23]}}, {"charge": "−1", "unpaired_electrons": 4, "carriers": "on or beside the defect", "lowest_of_the_charges_tried_at_fermi_levels": "above 1.42 eV and below 3.12 eV", "formation_energy_in_r2scan_ev": 3.81, "correction_included_in_hse06_ev": 0.1, "bonds_of_the_added_Fe": "N at 2.06, N at 2.11, N at 2.19, N at 2.35 Å", "atoms_with_most_spin": [{"atom": "Fe108", "spin": 3.61}], "unpaired_electrons_tried_in_either_method": [0, 2, 4], "starts": {"HSE06": 2, "r²SCAN": 14}, "largest_force_ev_per_angstrom": 0.01, "relaxed_positions_of_atoms_that_moved_over_0.15_angstrom": {"Al11": [5.55, 8.8, 8.49], "N75": [5.11, 8.34, 0.21], "N89": [6.79, 3.48, 4.32], "N98": [3.5, 4.31, 2.6], "Fe108": [4.86, 4.52, 4.2]}}, {"charge": "−2", "unpaired_electrons": 3, "carriers": "on or beside the defect", "lowest_of_the_charges_tried_at_fermi_levels": "above 3.12 eV", "formation_energy_in_r2scan_ev": 6.08, "correction_included_in_hse06_ev": 0.54, "bonds_of_the_added_Fe": "N at 1.87, N at 1.91 Å", "atoms_with_most_spin": [{"atom": "Fe108", "spin": 2.98}], "unpaired_electrons_tried_in_either_method": [1, 3, 5], "starts": {"HSE06": 1, "r²SCAN": 14}, "largest_force_ev_per_angstrom": 0.006, "relaxed_positions_of_atoms_that_moved_over_0.15_angstrom": {"Al7": [3.56, 3.82, 0.74], "Al8": [6.86, 4.45, 2.67], "Al11": [5.54, 8.81, 8.54], "Al22": [5.86, 7.17, 6.67], "Al43": [4.54, 10.12, 0.15], "Al45": [4.12, 5.76, 2.21], "N63": [4.91, 6.48, 5.26], "N68": [2.47, 3.0, 5.11], "N72": [5.8, 9.04, 6.55], "N75": [5.11, 8.39, 0.18], "N79": [5.88, 6.01, 2.57], "N82": [1.96, 3.59, 10.13], "N89": [6.87, 3.45, 4.32], "N98": [3.33, 4.19, 2.47], "Fe108": [5.7, 4.8, 5.02]}}]}